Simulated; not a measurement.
{"formula": "CsCl", "space_group": "Fm-3m", "property": "effective masses", "method": {"name": "r²SCAN+rVV10 without spin–orbit coupling or phonons, as the bare bands' conductivity masses, averaged over each edge's carriers at 300 K", "program": "The DFT code and BoltzTraP2 26.3.1", "known_error": "In our tests against HSE06 with spin–orbit coupling, r²SCAN's mean masses were 8% off for the electrons of 12 semiconductors and 13% off for the holes of nine, which were mostly too light."}, "notes": ["The distance to the next band is the least at one k-point, among the states within 0.1 eV of the edge.", "The remaining notes are on the crystal's structure and ground state.", "A real form can lie above another if it is made at high pressure or temperature. DFT can also misrank two forms, as r²SCAN puts rutile above anatase, and hcp Co above bcc.", "The gap of a halide in r²SCAN+rVV10 is typically 25 to 35% too narrow, by our tests."], "structure": {"cell": {"a": 6.923}, "sites": [["Cs", "4a", 0, 0, 0], ["Cl", "4b", 0.5, 0.5, 0.5]], "relaxed_in": "r²SCAN+rVV10", "starting_structure": "a calculated one from the Materials Project"}, "values": {"electron_mass_mₑ": 0.42, "electron_density_of_states_mass_mₑ": 0.41, "effective_density_of_conduction_states_at_300_K_per_cm3": 6.7e+18, "conduction_bottom_at": "Γ", "distance_to_the_next_conduction_band_eV": 1.87, "hole_mass_mₑ": 2.6, "hole_density_of_states_mass_mₑ": 23, "effective_density_of_valence_states_at_300_K_per_cm3": 2.8e+21, "valence_top_at": "X", "distance_to_the_next_valence_band_eV": 0.0}, "ground_state": {"method": "r²SCAN+rVV10", "program": "dft", "energy_above_hull_meV_per_atom": 39, "magnetic_order": "none"}, "notes_on_the_results": {"notes": ["The remaining notes are on the crystal's structure and ground state.", "The crystal lies 39 meV per atom above another structure of this formula, a measured one (COD 9008789) in space group Pm-3m."]}, "run_times": {"this_property": ["r²SCAN+rVV10 single point with band energies, 7 runs (2 atoms, 5×5×5 k-mesh): from 4 s (bands at 2 k-points) to 17 s (bands at 320 k-points) on 4 vCPUs (AMD EPYC), summing to 55 s.", "BoltzTraP2, band interpolation and Boltzmann transport (2 atoms, 4 bands, 439 irreducible k-points): 28 s on 4 vCPUs (Intel Xeon).", "Together these used 5.5 vCPU-minutes."]}}